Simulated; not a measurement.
{"subject": "A step of wet etching: the Si–N bond of Si(NH₂)₂(OH)–NH₂, attacked in water by H₃PO₄ with H₃O⁺, with 3 further water molecules", "context": "The cluster is a free molecule that stands for one site of silicon nitride, with no lattice to hold it. The etchant is met in hot phosphoric acid. Clusters and etchants are crossed systematically, so this needn't be a workable etch, and one step's rate isn't a film's etch rate.", "cluster_smiles": "N[Si:1](N)(O)[NH2:2]", "etchant_smiles": "[OH:3]P(O)(O)=O.[OH3+]", "numbered_atoms": "1 is the centre, 2 leaves it, and 3 or an atom like it attacks. Protons on N, O, S and halogens are free to move, so the names are of the starting forms.", "total_charge": 1, "method": {"search": "A learned potential (OrbMol-v2), with a correction for the solvent that we fitted to DFT, searched at random for the complexes, intermediates and saddles, with protons passing directly or by way of the other molecules. It kept only paths on which the named etchant breaks the named bond, though a water may bind the centre too, and which leave the cluster's other bonds whole. So an attack by another of the molecules, on another bond or on a capping group may be faster. Most of that search ran on a quicker network that we taught to copy the potential, which then refined the lowest. All structures are closed shells, so no path by way of radicals, or of the solid's own electrons and holes, was searched.", "structures_and_vibrations": "B3LYP-D4 in PySCF, in a C-PCM continuum of water with SMD's radii (but at least 2 Å for metals), then converged the lowest candidates, followed each saddle downhill to both its ends by relaxations in short steps, and gave the vibrations, by differences of its forces. Its basis is def2-SVP on H to F, and def2-TZVP on heavier atoms without the main groups' f functions, with diffuse functions on N, chalcogens and halogens. Every structure, vibration and energy here is from DFT or beyond. ", "energies": "Final energies are single points by PySCF, in the def2-TZVPD basis with density fitting, in SMD's continuum of water at 25 °C, with SMD18's radii for Br and I and at least 2 Å for each metal. Elements past Kr have def2's scalar-relativistic core potentials, and there is no other relativity, no spin–orbit coupling and no counterpoise correction. The second continuum is C-PCM, with 1.2 times the van der Waals radii (1.32 Å for H, and at least 2.4 Å for metals) and no surface tensions. The values in a vacuum are on the same structures. There most ions with two or more negative charges don't bind their last electrons, which only the basis holds in. CCSD(T) is a composite estimate of its basis limit in a vacuum, with ωB97M-V's solvation energy added: Hartree–Fock in quadruple zeta, MP2's correlation extrapolated from triple and quadruple zeta (both by PySCF), and Psi4's DLPNO-CCSD(T) less its local MP2 in triple zeta, with its normal cut-offs, but for a tight one on pairs and looser ones on triples. The bases are jun-cc-pV(n+d)Z for H, B to F and Al to Cl, cc-pwCVnZ for the d block, and aug-cc-pwCVnZ less its highest diffuse shell for the heavier p block, with core potentials from Cu on. The d block's outer cores and the heavier p block's d shells are correlated, and other cores are frozen. On 14 small reactions of ours, the local approximation was 0.014 eV (0.6% of their mean size) from canonical CCSD(T) on average, and at most 0.04 eV (3%), and bound every complex a little too weakly.", "charges_and_bond_orders": "Charges, Wiberg's bond orders (both in intrinsic atomic orbitals) and frontier levels are ωB97M-V's in SMD. Atoms are numbered by their lines in that point's own structure, and angles are in degrees.", "free_energies": "A free energy adds to each method's energy the zero-point and thermal terms of a rigid rotor and harmonic oscillator, with Grimme's free-rotor entropy for soft modes, at 1 mol/L. Each state is the lowest arrangement that was found for it, with no symmetry number or entropy of conformers, so values are for one bond. Changes of conformer and of hydrogen bonds, the moves of protons away from an intermediate's centre or within the reactants' and products' complexes, and a metal's uptake of water are all taken to be fast.", "barriers_and_rates": "The barrier is the largest rise in free energy along the path, from the separate reactants, their complex, or any intermediate that is reached before that rise's top. B3LYP-D4, with estimated thermal terms, judges which minima off the path are so reached. But where such a minimum seemed deep enough to raise the barrier, and its way in lay within about 30 kJ/mol of that top, ωB97M-V at 25 °C settles it for all methods. Every method's barrier is along the path that is lowest by ωB97M-V, which needn't be its own lowest. Rates are Eyring's, with no tunnelling or recrossing. The continuum is that of pure water at 25 °C at every temperature, which is a rough stand-in for a hot or concentrated bath, and its own entropy is counted in the energy. Bringing molecules together costs a gas's entropy here, so a barrier from the separate reactants probably grows too fast with temperature, by roughly 15 kJ/mol in 100 K, and these rates give no reliable activation energy."}, "known_errors": "These calculations missed their check against measurements, in every method. On 31 measured rates of molecules in water, ωB97M-V's barriers are 13 kJ/mol (17%) off on average, which is over a hundredfold in rate. It orders 49 of 53 clearly different pairs of molecules' rates rightly, but its differences are about as far off as the measured ones are large. Against 19 etch rates of Si, Ge and their compounds, each taken as one site's barrier, it's 27 kJ/mol (30%) off, and orders only 16 of 21 clear pairs rightly, so it doesn't predict selectivities. Its 22 activation energies are 30 kJ/mol (51%) too low on average. No molecule tested an oxidation, fluoride's attack on Si, or any bond of Si or Ge but Si–O, and nothing tested HfO₂, ZrO₂, a low-k film or any III–V compound but AlN. For Si–N bonds, ωB97M-V's barriers are 38 kJ/mol (40%) too low on average against six etch rates of silicon nitride, and they wrongly make it faster than silica in dilute HF. In our own tests, three new searches in place of the one, with an earlier and less thorough way of following them up, moved 102 barriers by 4 kJ/mol (6%) on average, 13 of them by over 10, and by at most 26. Converging and vibrating the structures again in a triple-zeta basis on every atom moved 21 smaller cases' barriers by 1.2 kJ/mol (1.4%) on average, and by at most 4. The forces leave out the grid's response. Adding it, on a finer grid, moved 34 structures' free energies by 0.3 kJ/mol on average (0.4% of a typical barrier), and by at most 3.", "separate_reactants": {"about": "The zero of every level is the cluster alone at 1 mol/L, and the etchant together with its waters at 1 mol/L, each in the continuum. That leaves out the coming together of H₃PO₄ and H₃O⁺ from a dilute bath, whose free energy is +10 kJ/mol by ωB97M-V at 1 mol/L, from three waters round each. The etchant's waters are arranged as in a further search, for forms with fewer hydrogen bonds, whose softer vibrations lower the free energy. ", "cluster": {"centre": "Si2", "centre's_charge": 1.79, "centre's_neighbours": [{"atoms": "Si2–N4", "group": "NH₂, which leaves", "length_ang": 1.707, "bond_order": 0.83, "charge": -1.06, "hydrogen_bonds_accepted": 0}, {"atoms": "Si2–N1", "group": "NH₂", "length_ang": 1.719, "bond_order": 0.8, "charge": -1.07, "hydrogen_bonds_accepted": 0, "angle_from_the_leaving_atom": 105}, {"atoms": "Si2–N3", "group": "NH₂", "length_ang": 1.716, "bond_order": 0.8, "charge": -1.06, "hydrogen_bonds_accepted": 0, "angle_from_the_leaving_atom": 106}, {"atoms": "Si2–O5", "group": "OH", "length_ang": 1.669, "bond_order": 0.7, "charge": -0.93, "hydrogen_bonds_accepted": 0, "angle_from_the_leaving_atom": 119}], "highest_filled_eV": -9.306, "lowest_empty_eV": 0.772}, "etchant_with_its_waters": {"molecules": "H₄PO₄⁺ + 4 H₂O", "highest_filled_eV": -12.009, "imaginary_modes_counted_as_real_per_cm": ["22i"]}}, "mechanism": "associative: the centre takes a new group, and the bond breaks afterwards", "lowest_path_found": [{"point": "the reactants' complex", "molecules": "SiH₉N₃O²⁺ + H₂PO₄⁻ + 4 H₂O", "free_energy_at_25_C_kJ_per_mol": {"ωB97M-V": -30.6, "PBE0-D3(BJ)": -46.6, "r²SCAN-D4": -42.3, "LC-ωPBE-D3(BJ)": -35.6, "ωB97M-V in C-PCM": -25.7}, "energy_without_thermal_terms_by_ωB97M-V_kJ_per_mol": -127.6, "centre": "Si2", "centre's_charge": 1.88, "centre's_neighbours": [{"atoms": "Si2–N5", "group": "NH₃, which leaves", "length_ang": 1.818, "bond_order": 0.57, "charge": -0.82, "hydrogen_bonds_accepted": 0}, {"atoms": "Si2–N1", "group": "NH₂", "length_ang": 1.665, "bond_order": 0.93, "charge": -1.04, "hydrogen_bonds_accepted": 0, "angle_from_the_leaving_atom": 115}, {"atoms": "Si2–N3", "group": "NH₃", "length_ang": 1.801, "bond_order": 0.6, "charge": -0.82, "hydrogen_bonds_accepted": 0, "angle_from_the_leaving_atom": 101}, {"atoms": "Si2–O4", "group": "OH", "length_ang": 1.596, "bond_order": 0.89, "charge": -0.92, "hydrogen_bonds_accepted": 0, "angle_from_the_leaving_atom": 107}]}, {"point": "held point 1", "what": "No lower saddle was found for this part, in which Si2–O10 forms. In its place this is the structure relaxed with Si2–O10 held apart, from which DFT falls to the bonded side when it's let go.", "force_left_on_that_bond_eV_per_ang": 0.02, "free_energy_at_25_C_kJ_per_mol": {"ωB97M-V": -15.4, "PBE0-D3(BJ)": -24.4, "r²SCAN-D4": -23.2, "LC-ωPBE-D3(BJ)": -18.6, "ωB97M-V in C-PCM": -10.7}, "energy_without_thermal_terms_by_ωB97M-V_kJ_per_mol": -102.4, "centre": "Si2", "centre's_charge": 1.87, "centre's_neighbours": [{"atoms": "Si2–N5", "group": "NH₃, which leaves", "length_ang": 1.813, "bond_order": 0.58, "charge": -0.83, "hydrogen_bonds_accepted": 0}, {"atoms": "Si2–N1", "group": "NH₂", "length_ang": 1.671, "bond_order": 0.9, "charge": -1.05, "hydrogen_bonds_accepted": 0, "angle_from_the_leaving_atom": 113}, {"atoms": "Si2–N3", "group": "NH₃", "length_ang": 1.824, "bond_order": 0.59, "charge": -0.8, "hydrogen_bonds_accepted": 0, "angle_from_the_leaving_atom": 101}, {"atoms": "Si2–O4", "group": "OH", "length_ang": 1.59, "bond_order": 0.9, "charge": -0.91, "hydrogen_bonds_accepted": 0, "angle_from_the_leaving_atom": 110}, {"atoms": "Si2–O10", "group": "O(P)", "length_ang": 3.369, "bond_order": 0, "charge": -1.06, "hydrogen_bonds_accepted": 1, "angle_from_the_leaving_atom": 76}]}, {"point": "intermediate 1", "what": "an adduct", "molecules": "SiH₁₁PN₃O₅⁺ + 4 H₂O", "free_energy_at_25_C_kJ_per_mol": {"ωB97M-V": -99.3, "PBE0-D3(BJ)": -103.7, "r²SCAN-D4": -106.9, "LC-ωPBE-D3(BJ)": -104.1, "ωB97M-V in C-PCM": -94.2}, "energy_without_thermal_terms_by_ωB97M-V_kJ_per_mol": -205.3, "note": "It's the same molecule as intermediate 5, but for its conformer and any protons away from the centre, with a like group named as the one that leaves. So no saddle need be crossed between them.", "centre": "Si2", "centre's_charge": 1.8, "centre's_neighbours": [{"atoms": "Si2–N5", "group": "NH₃, which leaves", "length_ang": 1.949, "bond_order": 0.45, "charge": -0.76, "hydrogen_bonds_accepted": 0}, {"atoms": "Si2–N1", "group": "NH₂", "length_ang": 1.696, "bond_order": 0.88, "charge": -1.03, "hydrogen_bonds_accepted": 0, "angle_from_the_leaving_atom": 91}, {"atoms": "Si2–N3", "group": "NH₃", "length_ang": 1.961, "bond_order": 0.45, "charge": -0.76, "hydrogen_bonds_accepted": 0, "angle_from_the_leaving_atom": 177}, {"atoms": "Si2–O4", "group": "OH", "length_ang": 1.65, "bond_order": 0.74, "charge": -0.93, "hydrogen_bonds_accepted": 0, "angle_from_the_leaving_atom": 89}, {"atoms": "Si2–O10", "group": "O(P)", "length_ang": 1.698, "bond_order": 0.59, "charge": -0.98, "hydrogen_bonds_accepted": 0, "angle_from_the_leaving_atom": 88}]}, {"point": "saddle 1", "what": "Between the two ends of its descents, H29 moves from O12 to N1.", "unstable_mode_per_cm": "876i", "that_mode_mostly_changes": ["N1–H29", "O12–H29"], "free_energy_at_25_C_kJ_per_mol": {"ωB97M-V": -82.0, "PBE0-D3(BJ)": -96.4, "r²SCAN-D4": -99.0, "LC-ωPBE-D3(BJ)": -91.4, "ωB97M-V in C-PCM": -73.3}, "energy_without_thermal_terms_by_ωB97M-V_kJ_per_mol": -190.1, "centre": "Si2", "centre's_charge": 1.83, "centre's_neighbours": [{"atoms": "Si2–N5", "group": "NH₃, which leaves", "length_ang": 1.936, "bond_order": 0.47, "charge": -0.76, "hydrogen_bonds_accepted": 0}, {"atoms": "Si2–N1", "group": "NH₂", "length_ang": 1.787, "bond_order": 0.66, "charge": -0.91, "hydrogen_bonds_accepted": 1, "angle_from_the_leaving_atom": 89}, {"atoms": "Si2–N3", "group": "NH₃", "length_ang": 1.934, "bond_order": 0.48, "charge": -0.78, "hydrogen_bonds_accepted": 0, "angle_from_the_leaving_atom": 178}, {"atoms": "Si2–O4", "group": "OH", "length_ang": 1.649, "bond_order": 0.77, "charge": -0.9, "hydrogen_bonds_accepted": 0, "angle_from_the_leaving_atom": 88}, {"atoms": "Si2–O8", "group": "O(P)", "length_ang": 1.655, "bond_order": 0.68, "charge": -0.99, "hydrogen_bonds_accepted": 0, "angle_from_the_leaving_atom": 87}], "other_changing_bonds": [{"atoms": "N1–H29", "length_ang": 1.326, "bond_order": 0.4}, {"atoms": "O12–H29", "length_ang": 1.194, "bond_order": 0.44}]}, {"point": "intermediate 2", "what": "an adduct", "molecules": "SiH₁₁PN₃O₅⁺ + 4 H₂O", "free_energy_at_25_C_kJ_per_mol": {"ωB97M-V": -94.8, "PBE0-D3(BJ)": -104.2, "r²SCAN-D4": -106.7, "LC-ωPBE-D3(BJ)": -103.1, "ωB97M-V in C-PCM": -84.8}, "energy_without_thermal_terms_by_ωB97M-V_kJ_per_mol": -209.2, "centre": "Si2", "centre's_charge": 1.84, "centre's_neighbours": [{"atoms": "Si2–N5", "group": "NH₃, which leaves", "length_ang": 1.928, "bond_order": 0.48, "charge": -0.77, "hydrogen_bonds_accepted": 0}, {"atoms": "Si2–N1", "group": "NH₃", "length_ang": 1.853, "bond_order": 0.56, "charge": -0.8, "hydrogen_bonds_accepted": 0, "angle_from_the_leaving_atom": 89}, {"atoms": "Si2–N3", "group": "NH₃", "length_ang": 1.946, "bond_order": 0.48, "charge": -0.77, "hydrogen_bonds_accepted": 0, "angle_from_the_leaving_atom": 176}, {"atoms": "Si2–O4", "group": "OH", "length_ang": 1.622, "bond_order": 0.83, "charge": -0.92, "hydrogen_bonds_accepted": 0, "angle_from_the_leaving_atom": 89}, {"atoms": "Si2–O10", "group": "O(P)", "length_ang": 1.639, "bond_order": 0.71, "charge": -0.99, "hydrogen_bonds_accepted": 0, "angle_from_the_leaving_atom": 89}]}, {"point": "saddle 2", "what": "Between the two ends of its descents, Si2–O12 forms.", "unstable_mode_per_cm": "76i", "that_mode_mostly_changes": ["Si2–O12"], "free_energy_at_25_C_kJ_per_mol": {"ωB97M-V": -66.6, "PBE0-D3(BJ)": -70.4, "r²SCAN-D4": -72.0, "LC-ωPBE-D3(BJ)": -71.6, "ωB97M-V in C-PCM": -53.5}, "energy_without_thermal_terms_by_ωB97M-V_kJ_per_mol": -181.1, "centre": "Si2", "centre's_charge": 1.83, "centre's_neighbours": [{"atoms": "Si2–N5", "group": "NH₃, which leaves", "length_ang": 1.886, "bond_order": 0.54, "charge": -0.77, "hydrogen_bonds_accepted": 0}, {"atoms": "Si2–N1", "group": "NH₃", "length_ang": 1.897, "bond_order": 0.52, "charge": -0.78, "hydrogen_bonds_accepted": 0, "angle_from_the_leaving_atom": 88}, {"atoms": "Si2–N3", "group": "NH₃", "length_ang": 1.933, "bond_order": 0.48, "charge": -0.76, "hydrogen_bonds_accepted": 0, "angle_from_the_leaving_atom": 86}, {"atoms": "Si2–O4", "group": "OH", "length_ang": 1.626, "bond_order": 0.79, "charge": -0.94, "hydrogen_bonds_accepted": 0, "angle_from_the_leaving_atom": 104}, {"atoms": "Si2–O8", "group": "O(P)", "length_ang": 1.668, "bond_order": 0.68, "charge": -0.99, "hydrogen_bonds_accepted": 0, "angle_from_the_leaving_atom": 140}, {"atoms": "Si2–O12", "group": "OH₂", "length_ang": 3.033, "bond_order": 0.05, "charge": -0.81, "hydrogen_bonds_accepted": 1, "angle_from_the_leaving_atom": 64}]}, {"point": "intermediate 3", "what": "an adduct", "molecules": "SiH₁₃PN₃O₆⁺ + 3 H₂O", "free_energy_at_25_C_kJ_per_mol": {"ωB97M-V": -114.8, "PBE0-D3(BJ)": -118.1, "r²SCAN-D4": -123.5, "LC-ωPBE-D3(BJ)": -124.0, "ωB97M-V in C-PCM": -103.3}, "energy_without_thermal_terms_by_ωB97M-V_kJ_per_mol": -237.6, "centre": "Si2", "centre's_charge": 1.77, "centre's_neighbours": [{"atoms": "Si2–N5", "group": "NH₃, which leaves", "length_ang": 1.948, "bond_order": 0.47, "charge": -0.76, "hydrogen_bonds_accepted": 0}, {"atoms": "Si2–N1", "group": "NH₃", "length_ang": 1.926, "bond_order": 0.49, "charge": -0.76, "hydrogen_bonds_accepted": 0, "angle_from_the_leaving_atom": 89}, {"atoms": "Si2–N3", "group": "NH₃", "length_ang": 1.928, "bond_order": 0.49, "charge": -0.76, "hydrogen_bonds_accepted": 0, "angle_from_the_leaving_atom": 89}, {"atoms": "Si2–O4", "group": "OH", "length_ang": 1.706, "bond_order": 0.64, "charge": -0.95, "hydrogen_bonds_accepted": 0, "angle_from_the_leaving_atom": 86}, {"atoms": "Si2–O8", "group": "O(P)", "length_ang": 1.728, "bond_order": 0.58, "charge": -0.99, "hydrogen_bonds_accepted": 0, "angle_from_the_leaving_atom": 179}, {"atoms": "Si2–O12", "group": "OH₂", "length_ang": 1.85, "bond_order": 0.46, "charge": -0.72, "hydrogen_bonds_accepted": 0, "angle_from_the_leaving_atom": 86}]}, {"point": "saddle 3", "what": "Between the two ends of its descents, H19 moves from O4 to O6.", "unstable_mode_per_cm": "518i", "that_mode_mostly_changes": ["O6–H19", "O4–H19"], "free_energy_at_25_C_kJ_per_mol": {"ωB97M-V": -119.2, "PBE0-D3(BJ)": -127.3, "r²SCAN-D4": -133.1, "LC-ωPBE-D3(BJ)": -131.6, "ωB97M-V in C-PCM": -112.0}, "energy_without_thermal_terms_by_ωB97M-V_kJ_per_mol": -232.6, "note": "By ωB97M-V, with the thermal terms, it lies under a neighbouring minimum, and so is no barrier from that side.", "centre": "Si2", "centre's_charge": 1.76, "centre's_neighbours": [{"atoms": "Si2–N5", "group": "NH₃, which leaves", "length_ang": 1.959, "bond_order": 0.46, "charge": -0.76, "hydrogen_bonds_accepted": 0}, {"atoms": "Si2–N1", "group": "NH₃", "length_ang": 1.929, "bond_order": 0.49, "charge": -0.76, "hydrogen_bonds_accepted": 0, "angle_from_the_leaving_atom": 91}, {"atoms": "Si2–N3", "group": "NH₃", "length_ang": 1.953, "bond_order": 0.48, "charge": -0.76, "hydrogen_bonds_accepted": 0, "angle_from_the_leaving_atom": 85}, {"atoms": "Si2–O4", "group": "OH₂", "length_ang": 1.796, "bond_order": 0.52, "charge": -0.77, "hydrogen_bonds_accepted": 0, "angle_from_the_leaving_atom": 88}, {"atoms": "Si2–O9", "group": "O(P)", "length_ang": 1.748, "bond_order": 0.56, "charge": -1.0, "hydrogen_bonds_accepted": 0, "angle_from_the_leaving_atom": 172}, {"atoms": "Si2–O12", "group": "OH", "length_ang": 1.717, "bond_order": 0.62, "charge": -0.89, "hydrogen_bonds_accepted": 1, "angle_from_the_leaving_atom": 91}], "other_changing_bonds": [{"atoms": "O4–H19", "length_ang": 1.145, "bond_order": 0.48}, {"atoms": "O6–H19", "length_ang": 1.286, "bond_order": 0.35}]}, {"point": "intermediate 4", "what": "an adduct", "molecules": "SiH₁₃PN₃O₆⁺ + 3 H₂O", "free_energy_at_25_C_kJ_per_mol": {"ωB97M-V": -135.3, "PBE0-D3(BJ)": -137.8, "r²SCAN-D4": -141.9, "LC-ωPBE-D3(BJ)": -144.4, "ωB97M-V in C-PCM": -123.7}, "energy_without_thermal_terms_by_ωB97M-V_kJ_per_mol": -254.3, "centre": "Si2", "centre's_charge": 1.78, "centre's_neighbours": [{"atoms": "Si2–N5", "group": "NH₃, which leaves", "length_ang": 1.952, "bond_order": 0.46, "charge": -0.75, "hydrogen_bonds_accepted": 0}, {"atoms": "Si2–N1", "group": "NH₃", "length_ang": 1.956, "bond_order": 0.48, "charge": -0.76, "hydrogen_bonds_accepted": 0, "angle_from_the_leaving_atom": 87}, {"atoms": "Si2–N3", "group": "NH₃", "length_ang": 1.951, "bond_order": 0.46, "charge": -0.76, "hydrogen_bonds_accepted": 0, "angle_from_the_leaving_atom": 173}, {"atoms": "Si2–O4", "group": "OH", "length_ang": 1.742, "bond_order": 0.58, "charge": -0.85, "hydrogen_bonds_accepted": 2, "angle_from_the_leaving_atom": 93}, {"atoms": "Si2–O9", "group": "O(P)", "length_ang": 1.757, "bond_order": 0.52, "charge": -0.98, "hydrogen_bonds_accepted": 0, "angle_from_the_leaving_atom": 89}, {"atoms": "Si2–O12", "group": "OH", "length_ang": 1.716, "bond_order": 0.63, "charge": -0.94, "hydrogen_bonds_accepted": 0, "angle_from_the_leaving_atom": 92}]}, {"point": "saddle 4", "what": "Between the two ends of its descents, Si2–N5 breaks.", "unstable_mode_per_cm": "152i", "that_mode_mostly_changes": ["Si2–N5"], "free_energy_at_25_C_kJ_per_mol": {"ωB97M-V": -95.3, "PBE0-D3(BJ)": -92.4, "r²SCAN-D4": -99.3, "LC-ωPBE-D3(BJ)": -96.3, "ωB97M-V in C-PCM": -87.1}, "energy_without_thermal_terms_by_ωB97M-V_kJ_per_mol": -195.0, "centre": "Si2", "centre's_charge": 1.83, "centre's_neighbours": [{"atoms": "Si2–N5", "group": "NH₃, which leaves", "length_ang": 2.859, "bond_order": 0.1, "charge": -0.85, "hydrogen_bonds_accepted": 0}, {"atoms": "Si2–N1", "group": "NH₃", "length_ang": 1.934, "bond_order": 0.47, "charge": -0.76, "hydrogen_bonds_accepted": 0, "angle_from_the_leaving_atom": 86}, {"atoms": "Si2–N3", "group": "NH₃", "length_ang": 1.943, "bond_order": 0.47, "charge": -0.75, "hydrogen_bonds_accepted": 0, "angle_from_the_leaving_atom": 88}, {"atoms": "Si2–O4", "group": "OH", "length_ang": 1.683, "bond_order": 0.67, "charge": -0.89, "hydrogen_bonds_accepted": 1, "angle_from_the_leaving_atom": 73}, {"atoms": "Si2–O9", "group": "O(P)", "length_ang": 1.676, "bond_order": 0.63, "charge": -0.97, "hydrogen_bonds_accepted": 0, "angle_from_the_leaving_atom": 174}, {"atoms": "Si2–O12", "group": "OH", "length_ang": 1.66, "bond_order": 0.73, "charge": -0.89, "hydrogen_bonds_accepted": 1, "angle_from_the_leaving_atom": 75}]}, {"point": "the products' complex", "molecules": "SiH₉PN₂O₆ + NH₄⁺ + 3 H₂O", "free_energy_at_25_C_kJ_per_mol": {"ωB97M-V": -172.8, "PBE0-D3(BJ)": -175.1, "r²SCAN-D4": -179.6, "LC-ωPBE-D3(BJ)": -177.9, "ωB97M-V in C-PCM": -160.1}, "energy_without_thermal_terms_by_ωB97M-V_kJ_per_mol": -280.8, "centre": "Si2", "centre's_charge": 1.86, "centre's_neighbours": [{"atoms": "Si2–N5", "group": "NH₄, which leaves", "length_ang": 4.431, "bond_order": 0, "charge": -0.62, "hydrogen_bonds_accepted": 0}, {"atoms": "Si2–N1", "group": "NH₃", "length_ang": 1.951, "bond_order": 0.47, "charge": -0.77, "hydrogen_bonds_accepted": 0}, {"atoms": "Si2–N3", "group": "NH₃", "length_ang": 1.932, "bond_order": 0.46, "charge": -0.76, "hydrogen_bonds_accepted": 0}, {"atoms": "Si2–O4", "group": "OH", "length_ang": 1.652, "bond_order": 0.73, "charge": -0.9, "hydrogen_bonds_accepted": 1}, {"atoms": "Si2–O8", "group": "O(P)", "length_ang": 1.669, "bond_order": 0.65, "charge": -1.0, "hydrogen_bonds_accepted": 0}, {"atoms": "Si2–O12", "group": "OH", "length_ang": 1.651, "bond_order": 0.75, "charge": -0.9, "hydrogen_bonds_accepted": 0}], "imaginary_modes_counted_as_real_per_cm": ["10i"]}], "barrier": {"at_25_C_kJ_per_mol": {"ωB97M-V": 40.0, "PBE0-D3(BJ)": 45.5, "r²SCAN-D4": 42.5, "LC-ωPBE-D3(BJ)": 48.1, "ωB97M-V in C-PCM": 42.4}, "range_over_the_methods_kJ_per_mol": 8.1, "that_range_as_percent_of_ωB97M-V's_barrier": 20, "by_ωB97M-V_it_runs": "from intermediate 4 to saddle 4", "its_parts_by_ωB97M-V_kJ_per_mol": {"energy_in_a_vacuum": 58.4, "the_continuum": 0.8, "zero_point_energy": -13.4, "thermal_enthalpy": 4.6, "minus_T_times_entropy": -10.5}, "the_same_rise_by_the_structures'_B3LYP-D4_kJ_per_mol": 38.7}, "rates": [{"celsius": 25, "barrier_by_ωB97M-V_kJ_per_mol": 40.0, "log10_of_the_rate_per_second_with_1_mol_per_L_of_etchant_with_its_parts_together": {"ωB97M-V": 5.8, "PBE0-D3(BJ)": 4.8, "r²SCAN-D4": 5.3, "LC-ωPBE-D3(BJ)": 4.4, "ωB97M-V in C-PCM": 5.4}}, {"celsius": 80, "barrier_by_ωB97M-V_kJ_per_mol": 38.6, "log10_of_the_rate_per_second_with_1_mol_per_L_of_etchant_with_its_parts_together": {"ωB97M-V": 7.2, "PBE0-D3(BJ)": 6.3, "r²SCAN-D4": 6.8, "LC-ωPBE-D3(BJ)": 6.0, "ωB97M-V in C-PCM": 6.5}}, {"celsius": 160, "barrier_by_ωB97M-V_kJ_per_mol": 36.7, "log10_of_the_rate_per_second_with_1_mol_per_L_of_etchant_with_its_parts_together": {"ωB97M-V": 8.5, "PBE0-D3(BJ)": 7.9, "r²SCAN-D4": 8.2, "LC-ωPBE-D3(BJ)": 7.5, "ωB97M-V in C-PCM": 7.6}}], "other_minima": [{"point": "intermediate 5", "what": "an adduct", "molecules": "SiH₁₁PN₃O₅⁺ + 4 H₂O", "free_energy_at_25_C_kJ_per_mol": {"ωB97M-V": -96.3, "PBE0-D3(BJ)": -100.2, "r²SCAN-D4": -102.0, "LC-ωPBE-D3(BJ)": -99.7, "ωB97M-V in C-PCM": -95.9}, "energy_without_thermal_terms_by_ωB97M-V_kJ_per_mol": -199.4, "note": "It's the same molecule as intermediate 1, but for its conformer and any protons away from the centre, with a like group named as the one that leaves. So no saddle need be crossed between them.", "centre": "Si2", "centre's_charge": 1.8, "centre's_neighbours": [{"atoms": "Si2–N5", "group": "NH₂, which leaves", "length_ang": 1.697, "bond_order": 0.87, "charge": -1.04, "hydrogen_bonds_accepted": 0}, {"atoms": "Si2–N1", "group": "NH₃", "length_ang": 1.937, "bond_order": 0.48, "charge": -0.77, "hydrogen_bonds_accepted": 0, "angle_from_the_leaving_atom": 91}, {"atoms": "Si2–N3", "group": "NH₃", "length_ang": 1.944, "bond_order": 0.46, "charge": -0.76, "hydrogen_bonds_accepted": 0, "angle_from_the_leaving_atom": 91}, {"atoms": "Si2–O4", "group": "OH", "length_ang": 1.659, "bond_order": 0.73, "charge": -0.91, "hydrogen_bonds_accepted": 0, "angle_from_the_leaving_atom": 128}, {"atoms": "Si2–O10", "group": "O(P)", "length_ang": 1.703, "bond_order": 0.58, "charge": -0.97, "hydrogen_bonds_accepted": 0, "angle_from_the_leaving_atom": 120}]}], "net_reaction": {"about": "That bond's reaction with the neutral reagent, between separate molecules in the continuum with no explicit water, each at 1 mol/L but for water, which is pure. The form of N[Si](N)(O)OP(=O)(O)O that is used has NH₃(Si) and O(P) in place of the named form's NH₂(Si) and OH(P), since none was found that is clearly lower by ωB97M-V. Against eight measured equilibria, ωB97M-V's net reactions are 28 kJ/mol (109%) too favourable for the four in which HF replaces a borate's OH, and 6 (47%) off on average for the rest.", "smiles": "N[Si](N)(N)O + O=P(O)(O)O >> N + N[Si](N)(O)OP(=O)(O)O", "free_energy_at_25_C_kJ_per_mol": {"ωB97M-V": -73.8, "PBE0-D3(BJ)": -76.4, "r²SCAN-D4": -80.0, "LC-ωPBE-D3(BJ)": -77.8, "CCSD(T)": -74.4, "ωB97M-V in C-PCM": -68.4}, "energy_without_thermal_terms_by_ωB97M-V_kJ_per_mol": -87.3}, "other_saddles_or_held_points": {"about": "These are the structures' own B3LYP-D4 energies, with no thermal terms, above the reactants' complex. None is on the paths above.", "list": [{"between": ["the products' complex", "intermediate 3"], "is_a_saddle": true, "energy_kJ_per_mol": -14.9, "changing_bonds_ang": ["Si–N 2.94", "O–H 1.05", "O–H 1.47"]}, {"between": ["intermediate 1", "an adduct"], "is_a_saddle": true, "energy_kJ_per_mol": 18.8, "changing_bonds_ang": ["O–H 1.11", "O–H 1.63", "O–H 1.34"]}, {"between": ["the reactants' complex", "intermediate 5"], "is_a_saddle": true, "energy_kJ_per_mol": 34.2, "changing_bonds_ang": ["Si–O 2.76"]}, {"between": ["the reactants' complex", "an adduct"], "is_a_saddle": true, "energy_kJ_per_mol": 36.2, "changing_bonds_ang": ["Si–O 2.33"]}]}, "starts_in_the_search": 8173, "series": ["Si–NH₂, with NH₂ or OH on the centre, in which what changes is the number of OH groups on the centre", "Si(NH₂)₂(OH)–NH₂ with each etchant"], "structures_ang": {"the separate cluster": ["N 0.001 1.604 -0.238", "Si 0.127 -0.075 0.105", "N -1.036 -0.932 1.031", "N 0.137 -0.829 -1.426", "O 1.470 -0.211 1.086", "H -0.708 1.931 -0.892", "H 0.132 2.283 0.509", "H -1.070 -0.804 2.040", "H -1.974 -1.060 0.658", "H 0.073 -1.840 -1.516", "H 0.624 -0.414 -2.216", "H 2.225 0.349 0.857"], "the reactants' complex": ["N 2.874 1.819 1.120", "Si 2.096 0.764 0.094", "N 0.499 1.479 -0.333", "O 2.945 0.383 -1.203", "N 1.568 -0.793 0.870", "O -2.078 -2.625 -2.097", "P -1.240 -1.725 -1.078", "O -1.312 -0.264 -1.457", "O -2.005 -1.970 0.297", "O 0.147 -2.311 -1.022", "O -0.860 -0.596 2.283", "O 2.153 -1.595 -2.670", "O -3.151 1.418 -0.345", "O -1.426 1.957 1.650", "H 3.881 1.795 1.267", "H 2.387 2.359 1.834", "H -0.070 1.792 0.495", "H 0.611 2.304 -0.937", "H 2.668 -0.381 -1.819", "H 2.349 -1.263 1.346", "H 1.173 -1.473 0.169", "H -2.965 -2.283 -2.304", "H -0.144 0.808 -0.846", "H -1.620 -1.459 1.070", "H 0.799 -0.679 1.575", "H -1.121 0.359 2.221", "H -1.037 -0.877 3.193", "H 1.817 -1.304 -3.532", "H 1.356 -1.908 -2.165", "H -2.556 0.758 -0.783", "H -3.943 0.918 -0.095", "H -2.175 1.860 1.002", "H -1.621 2.731 2.199"], "held point 1": ["N -2.732 -0.328 0.154", "Si -1.386 0.660 0.201", "N -1.865 2.094 1.221", "O -0.824 1.271 -1.155", "N -0.029 -0.018 1.194", "O 1.024 -2.294 -3.720", "P 0.788 -1.456 -2.377", "O 0.646 -0.011 -2.806", "O 2.166 -1.663 -1.603", "O -0.360 -2.007 -1.583", "O 0.003 -2.806 0.935", "O 2.544 0.370 0.093", "O -1.079 1.063 3.712", "O 2.547 1.854 -2.153", "H -2.770 -1.121 -0.485", "H -3.330 -0.468 0.968", "H -1.773 1.881 2.244", "H -2.833 2.399 1.049", "H -0.258 0.771 -1.842", "H -0.033 -1.073 1.176", "H -0.121 0.250 2.192", "H 0.962 -3.258 -3.608", "H -1.265 2.913 1.041", "H 2.348 -0.970 -0.904", "H 0.924 0.268 0.866", "H -0.805 -3.234 1.258", "H -0.145 -2.662 -0.037", "H 2.632 1.056 -0.621", "H 3.350 0.422 0.630", "H -1.678 0.525 4.252", "H -0.619 1.643 4.339", "H 1.874 1.218 -2.501", "H 2.096 2.712 -2.130"], "intermediate 1": ["N -0.061 -1.470 2.782", "Si -0.149 -0.231 1.628", "N 1.507 -0.876 0.800", "O 0.439 1.302 1.801", "N -1.840 0.379 2.384", "O -1.822 -0.873 -2.142", "P -1.007 0.125 -1.268", "O -1.940 1.374 -1.214", "O 0.375 0.421 -1.765", "O -0.963 -0.512 0.165", "O -0.841 3.585 -0.523", "O 1.638 2.424 -0.401", "O 1.798 -1.775 -2.657", "O -0.593 -3.056 -2.655", "H -0.656 -3.693 -1.926", "H 0.696 -2.146 2.837", "H 2.318 -0.785 1.420", "H 1.726 -0.361 -0.059", "H 1.054 1.676 1.131", "H -2.218 1.159 1.838", "H -1.745 0.719 3.347", "H 1.447 -1.863 0.530", "H -1.507 2.261 -0.921", "H -2.563 -0.348 2.395", "H -1.124 3.862 0.362", "H -0.745 -1.611 3.520", "H 0.113 3.346 -0.431", "H 2.521 2.720 -0.668", "H 1.379 -0.946 -2.326", "H 1.356 1.731 -1.044", "H 2.424 -2.035 -1.964", "H 0.346 -2.728 -2.644", "H -1.361 -1.775 -2.333"], "saddle 1": ["N -0.938 -0.493 -1.796", "Si -1.369 0.067 -0.155", "N -0.803 1.868 -0.575", "O -2.907 0.530 0.221", "N -1.872 -1.745 0.302", "O 2.002 -0.904 1.822", "P 1.296 0.345 1.393", "O -0.215 -0.040 1.027", "O 1.120 1.273 2.677", "O 1.878 1.130 0.247", "O 0.882 -3.010 0.548", "O 1.120 -1.945 -1.860", "O 3.125 -0.261 -1.661", "O -0.583 3.261 2.033", "H -0.772 0.245 -2.487", "H -1.641 -1.114 -2.210", "H 0.206 1.879 -0.785", "H -1.298 2.306 -1.359", "H -3.162 1.461 0.144", "H -2.268 -1.776 1.247", "H -2.576 -2.164 -0.316", "H 1.337 -2.316 1.097", "H -0.904 2.489 0.246", "H 0.536 2.063 2.507", "H -1.050 -2.369 0.316", "H 1.109 -2.439 -0.985", "H 1.295 -3.856 0.774", "H 1.925 -1.334 -1.834", "H 0.157 -1.240 -1.826", "H 2.708 0.319 -0.964", "H 3.233 0.303 -2.441", "H -0.217 4.160 2.029", "H -1.354 3.306 2.622"], "intermediate 2": ["N 0.373 -2.292 1.567", "Si -0.015 -0.552 1.059", "N 1.652 -0.590 0.056", "O 0.441 0.713 1.964", "N -1.649 -0.651 2.078", "O -0.998 -1.708 -2.506", "P -0.875 -0.339 -1.912", "O -2.212 0.461 -2.205", "O 0.340 0.477 -2.267", "O -0.921 -0.492 -0.306", "O -2.126 2.875 -1.144", "O 2.137 2.507 1.044", "O 0.635 2.903 -1.200", "O -0.072 -3.640 -0.810", "H 0.244 -2.908 0.711", "H 1.345 -2.422 1.876", "H 2.483 -0.440 0.639", "H 1.640 0.142 -0.669", "H 1.167 1.336 1.665", "H -2.188 0.213 1.950", "H -1.496 -0.743 3.090", "H 1.810 -1.464 -0.459", "H -2.221 1.389 -1.807", "H -2.270 -1.418 1.795", "H -2.446 2.880 -0.228", "H -0.215 -2.687 2.310", "H -1.149 3.014 -1.080", "H 3.021 2.198 0.794", "H 1.674 2.701 0.189", "H 0.579 2.017 -1.656", "H 0.984 3.521 -1.860", "H 0.725 -4.024 -1.205", "H -0.400 -2.978 -1.474"], "saddle 2": ["N 1.286 1.014 -0.589", "Si -0.118 -0.055 -1.287", "N -1.285 -1.541 -1.692", "O -0.704 1.006 -2.371", "N 1.198 -1.017 -2.237", "O -1.447 0.403 2.595", "P -1.470 1.107 1.168", "O -0.860 -0.035 0.206", "O -2.910 1.307 0.794", "O -0.547 2.292 1.128", "O -3.254 1.584 -1.875", "O 1.194 -2.335 0.223", "O 0.983 0.418 3.752", "O 2.537 -0.417 1.621", "H 1.882 1.463 -1.292", "H -2.245 -1.297 -1.424", "H -1.320 -1.809 -2.682", "H -1.053 -2.389 -1.160", "H -1.666 1.268 -2.284", "H 0.852 -1.409 -3.121", "H 2.036 -0.473 -2.476", "H -0.551 0.401 3.034", "H 1.041 -0.153 4.536", "H 2.057 -0.111 2.426", "H 1.507 -1.808 -1.646", "H -3.508 2.497 -2.080", "H -3.216 1.538 -0.881", "H 0.497 -2.743 0.757", "H 1.691 -1.746 0.841", "H 1.205 1.308 4.073", "H 0.832 1.761 -0.026", "H 1.901 0.512 0.080", "H 3.459 -0.541 1.890"], "intermediate 3": ["N 1.587 1.279 -0.562", "Si 0.056 0.266 -1.145", "N -1.362 -0.956 -1.608", "O -0.356 1.382 -2.369", "N 1.176 -0.581 -2.495", "O -2.964 1.969 1.147", "P -1.908 0.754 1.235", "O -0.914 1.048 0.052", "O -1.217 0.920 2.557", "O -2.624 -0.552 0.977", "O -0.984 -2.651 1.218", "O 0.638 -1.061 0.004", "O 1.333 1.661 2.365", "O 2.445 -0.712 1.802", "H 1.661 2.137 -1.117", "H -2.055 -0.986 -0.838", "H -1.853 -0.631 -2.446", "H -1.079 -1.926 -1.786", "H -0.977 2.064 -2.078", "H 0.632 -0.887 -3.310", "H 1.881 0.061 -2.873", "H -3.534 1.938 0.360", "H 0.368 1.444 2.504", "H 2.140 0.144 2.201", "H 1.678 -1.404 -2.149", "H -1.304 -3.405 0.699", "H -1.729 -1.992 1.228", "H 0.002 -1.740 0.428", "H 1.376 -0.913 0.698", "H 1.564 2.336 3.018", "H 1.497 1.570 0.428", "H 2.494 0.806 -0.639", "H 2.331 -1.382 2.494"], "saddle 3": ["N -0.763 2.317 0.892", "Si -0.438 0.805 -0.260", "N -1.824 -0.140 0.740", "O -0.167 -0.605 -1.339", "N -1.903 1.346 -1.443", "O 2.034 -1.226 -0.579", "P 1.937 -0.743 0.880", "O 3.204 0.138 1.238", "O 0.705 0.236 0.934", "O 1.823 -1.826 1.907", "O -0.026 -3.726 1.302", "O 0.673 1.771 -1.144", "O 3.067 2.421 -0.046", "O -1.572 -2.708 -0.659", "H -0.683 2.061 1.883", "H -1.473 -0.379 1.673", "H -2.696 0.381 0.884", "H -2.089 -1.036 0.305", "H 0.898 -0.965 -1.121", "H -2.336 0.538 -1.906", "H -2.672 1.864 -1.003", "H 2.200 2.251 -0.501", "H 3.239 1.016 0.737", "H -1.851 -3.379 -1.300", "H -1.551 1.947 -2.195", "H 0.670 -3.054 1.527", "H 0.463 -4.532 1.078", "H -0.733 -1.426 -1.208", "H 0.866 1.470 -2.043", "H 3.716 2.531 -0.758", "H -1.668 2.787 0.786", "H -0.048 3.034 0.725", "H -1.001 -3.170 0.015"], "intermediate 4": ["N 1.508 1.827 -0.660", "Si 0.053 0.557 -0.971", "N -1.180 1.955 -0.395", "O -1.229 -0.601 -1.193", "N 1.441 -0.757 -1.370", "O 0.664 -2.259 1.435", "P 0.265 -0.819 1.939", "O 1.250 -0.370 2.961", "O 0.172 0.123 0.728", "O -1.177 -0.903 2.570", "O -0.901 -3.192 -0.420", "O -0.071 1.030 -2.615", "O -3.073 -0.747 0.803", "O 2.876 1.556 1.897", "H 2.265 1.731 -1.345", "H -1.202 2.757 -1.032", "H -2.138 1.593 -0.357", "H -0.975 2.315 0.543", "H -1.601 -0.567 -2.086", "H 1.887 -0.572 -2.274", "H 1.050 -1.701 -1.434", "H 0.046 -2.680 0.749", "H -3.599 -1.557 0.724", "H 2.827 2.353 2.447", "H 2.190 -0.807 -0.671", "H -1.949 -0.878 1.907", "H -1.732 -3.545 -0.065", "H 2.314 0.888 2.361", "H 0.483 1.754 -2.935", "H -2.503 -0.718 -0.007", "H 1.213 2.807 -0.730", "H 1.950 1.726 0.277", "H -1.125 -2.297 -0.780"], "saddle 4": ["N 2.097 0.622 0.054", "Si 0.184 0.372 -0.086", "N -1.713 0.155 -0.446", "O -0.014 2.039 -0.196", "N 0.506 1.050 -2.845", "O -1.854 -1.366 2.210", "P -0.765 -0.383 2.787", "O -1.585 0.843 3.313", "O 0.074 0.125 1.568", "O 0.091 -0.979 3.837", "O 2.777 -1.799 -1.870", "O 0.382 -1.086 -0.855", "O -1.799 2.881 1.733", "O -0.870 -3.132 0.569", "H 2.531 0.854 -0.845", "H -2.304 0.764 0.128", "H -1.910 0.401 -1.421", "H -2.051 -0.803 -0.317", "H -1.186 2.714 0.977", "H 1.270 -1.362 -1.197", "H 1.403 0.600 -3.043", "H 2.673 -2.280 -2.706", "H -2.678 2.980 1.335", "H -1.487 -2.128 1.645", "H 0.505 1.929 -3.368", "H -0.209 0.459 -3.275", "H 3.294 -2.397 -1.307", "H -0.219 -3.731 0.966", "H -0.351 -2.522 -0.007", "H -1.717 1.629 2.674", "H 2.310 1.398 0.688", "H 2.590 -0.203 0.413", "H 0.026 2.357 -1.112"], "the products' complex": ["N 0.894 1.793 0.363", "Si -0.351 0.613 1.291", "N -1.545 -0.591 2.217", "O -1.488 0.745 0.100", "N -0.137 -0.098 -3.077", "O 0.471 -2.602 -0.361", "P 1.506 -1.453 0.036", "O 0.758 -0.630 1.187", "O 1.734 -0.523 -1.131", "O 2.698 -2.118 0.648", "O -1.851 -1.627 -1.302", "O -0.354 1.543 2.655", "O 3.257 -1.386 3.227", "O -1.270 2.367 -2.078", "H 0.496 2.682 0.044", "H -1.796 -1.400 1.639", "H -1.123 -0.963 3.074", "H -2.423 -0.140 2.492", "H -1.380 1.384 -0.646", "H 0.636 -0.278 -2.383", "H -0.517 0.853 -2.912", "H -0.398 -2.283 -0.740", "H 3.075 -1.668 2.297", "H -0.716 3.162 -2.021", "H -0.885 -0.782 -2.895", "H -1.926 -0.796 -0.779", "H -2.653 -2.139 -1.115", "H 0.202 -0.186 -4.039", "H 0.158 2.364 2.681", "H 4.081 -1.835 3.465", "H 1.261 1.288 -0.461", "H 1.712 2.026 0.937", "H -2.126 2.676 -2.413"], "intermediate 5": ["N 2.661 1.729 -0.113", "Si 1.423 1.513 1.361", "N 0.194 1.211 2.836", "O 2.632 1.551 2.497", "N 0.479 2.808 0.802", "O -0.100 -0.669 -1.359", "P -0.007 -0.878 0.118", "O 0.346 -2.354 0.505", "O -1.319 -0.451 0.867", "O 1.120 -0.071 0.815", "O -1.073 -4.121 -0.729", "O -3.519 -1.016 -0.339", "O -2.129 -2.199 -2.373", "O 1.114 1.468 -2.545", "H 3.377 0.996 -0.125", "H 3.161 2.624 -0.093", "H 0.511 0.437 3.428", "H 0.102 2.027 3.450", "H 3.544 1.704 2.215", "H 0.703 3.361 -0.020", "H -0.354 3.151 1.273", "H 0.648 0.674 -2.189", "H -2.205 -0.648 0.388", "H -0.747 0.960 2.510", "H -1.552 -3.567 -1.392", "H -1.762 -4.495 -0.157", "H -0.213 -3.073 0.037", "H -4.009 -0.227 -0.618", "H -3.196 -1.436 -1.173", "H -1.357 -1.602 -2.215", "H -2.276 -2.223 -3.330", "H 1.625 1.142 -3.301", "H 2.176 1.676 -1.033"]}, "run_times": ["search by a learned potential (OrbMol-v2) plus a model of solvation (33 atoms): 1,299 s on 32 vCPUs (Intel Xeon).", "convergence of saddles, with the descents to their ends, by B3LYP-D4 in C-PCM water, in PySCF, 9 runs (33 atoms): 409 to 1,700 s each on 16 vCPUs (AMD EPYC, Intel Xeon).", "relaxation of the lowest candidates by B3LYP-D4 in C-PCM water, in PySCF, 9 runs (33 atoms): 166 to 1,383 s each on 16 vCPUs (AMD EPYC).", "vibrations by B3LYP-D4 in C-PCM water, in PySCF, 14 runs (33 atoms): 823 to 2,114 s each on 32 vCPUs (AMD EPYC, Intel Xeon).", "def2-TZVPD single points in PySCF, in four functionals in SMD water, and in ωB97M-V also in C-PCM and a vacuum, 18 runs (33 atoms): 826 to 1,356 s each on 8 vCPUs (AMD EPYC, Intel Xeon).", "search by a learned potential (OrbMol-v2) plus a model of solvation, 6 runs (12 to 21 atoms): 66 to 1,065 s each on 16 vCPUs (AMD EPYC, Intel Xeon).", "relaxation of the lowest candidates by B3LYP-D4 in C-PCM water, in PySCF, 3 runs (4 to 12 atoms): 19 to 146 s each on 4 vCPUs (AMD EPYC, Intel Xeon).", "vibrations by B3LYP-D4 in C-PCM water, in PySCF, 3 runs (4 to 12 atoms): 12 to 191 s each on 4 vCPUs (AMD EPYC).", "relaxation of the lowest candidates by B3LYP-D4 in C-PCM water, in PySCF, 5 runs (16 to 21 atoms): 153 to 338 s each on 8 vCPUs (AMD EPYC, Intel Xeon).", "vibrations by B3LYP-D4 in C-PCM water, in PySCF, 5 runs (16 to 21 atoms): 172 to 357 s each on 16 vCPUs (AMD EPYC, Intel Xeon).", "def2-TZVPD single points in PySCF, in four functionals in SMD water, and in ωB97M-V also in C-PCM and a vacuum, 8 runs (4 to 21 atoms): 14 to 501 s each on 4 vCPUs (AMD EPYC, Intel Xeon).", "search by a learned potential (OrbMol-v2) plus a model of solvation, 2 runs (4 to 8 atoms): 14 to 161 s each on 4 vCPUs (AMD EPYC)."]}